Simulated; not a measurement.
{"material": "amorphous Ti₈₃Bi₁₇ oxide", "nominal_atomic_percent": {"Bi": 5.83, "O": 65.69, "Ti": 28.47}, "how_its_cells_were_made": "The learned potential PET-MAD-S 1.6 cooled 6 melts of about 102 atoms (starting temperature 2900 to 3400 K) at 64 to 75 K/ps, with its pressure corrected to DFT's, to 45% of their starting temperature, and then to 300 K in a few ps. VASP, in r²SCAN+rVV10 without spin, then relaxed each glass's atoms and volume at 0 K. Springs kept the hot anions from pairing. So fast a quench leaves more disorder than a real glass has, and the composition may really crystallise or unmix.", "cell": "Number 5 of 6. One cell's values scatter about the glass's.", "atoms_in_the_cell": {"Bi": 6, "O": 67, "Ti": 29}, "structure": {"method": "A learned potential's quench, last relaxed in r²SCAN+rVV10 by our DFT code.", "cubic_cell_side_angstrom": 10.634, "positions_angstrom": {"Bi": [[5.37, 0.39, 3.87], [3.68, 3.7, 4.76], [1.63, 1.17, 8.63], [5.82, 6.91, 5.48], [2.61, 5.49, 7.58], [9.04, 6.11, 7.0]], "O": [[1.83, 5.4, 9.97], [7.09, 5.07, 6.36], [1.23, 7.94, 3.91], [7.6, 7.93, 6.51], [1.01, 3.09, 4.06], [3.4, 5.75, 5.46], [4.63, 4.35, 1.43], [8.97, 0.39, 4.62], [7.92, 7.98, 0.83], [6.9, 9.03, 4.27], [10.55, 10.31, 8.42], [9.62, 1.93, 2.27], [7.01, 2.06, 6.29], [7.99, 6.73, 3.92], [8.86, 2.16, 8.18], [7.96, 5.05, 8.74], [3.61, 7.05, 3.23], [9.82, 5.54, 10.19], [0.68, 10.3, 2.91], [3.01, 9.24, 1.66], [5.72, 2.47, 4.18], [0.75, 8.09, 9.14], [2.14, 10.32, 10.12], [1.69, 1.7, 1.6], [0.45, 2.89, 9.82], [10.13, 8.56, 6.1], [1.41, 7.39, 0.99], [6.26, 6.31, 9.71], [4.27, 1.2, 1.91], [6.19, 0.97, 0.11], [4.81, 3.47, 6.61], [3.48, 2.68, 10.4], [6.12, 8.91, 9.73], [1.85, 4.47, 1.63], [8.94, 3.09, 5.39], [5.73, 9.16, 1.87], [3.9, 0.84, 8.11], [10.2, 5.32, 4.97], [10.39, 4.37, 7.51], [6.51, 0.5, 8.2], [8.25, 10.4, 9.79], [6.58, 2.93, 1.73], [4.96, 0.43, 6.0], [8.28, 10.29, 6.8], [7.9, 10.42, 1.98], [3.32, 8.44, 8.59], [10.34, 9.39, 0.79], [6.17, 2.94, 8.81], [7.68, 5.18, 1.14], [1.66, 7.26, 6.6], [3.17, 0.47, 4.01], [8.59, 7.97, 8.91], [5.99, 6.77, 2.29], [2.03, 3.71, 6.41], [10.13, 6.68, 2.21], [9.28, 8.82, 3.33], [4.34, 4.82, 9.26], [5.61, 4.89, 4.19], [10.01, 4.33, 1.91], [3.95, 7.37, 0.08], [5.52, 8.82, 7.46], [2.05, 10.1, 6.9], [7.87, 4.15, 3.41], [3.84, 8.64, 5.47], [5.07, 6.35, 7.51], [8.45, 2.85, 10.49], [0.12, 1.76, 6.44]], "Ti": [[3.26, 4.43, 0.09], [8.58, 9.15, 5.29], [2.3, 8.57, 10.26], [5.01, 2.28, 0.8], [4.34, 7.86, 1.84], [5.32, 1.79, 7.34], [9.83, 9.22, 9.74], [7.42, 8.14, 2.71], [0.39, 8.34, 2.37], [0.28, 3.46, 5.78], [6.98, 3.52, 5.11], [3.93, 9.85, 6.99], [7.5, 1.59, 9.31], [0.63, 5.68, 0.79], [2.67, 7.4, 4.85], [7.26, 9.29, 8.05], [8.9, 1.49, 6.32], [9.73, 3.71, 9.17], [8.03, 6.37, 10.39], [4.98, 7.63, 9.04], [0.75, 3.02, 2.31], [9.51, 0.14, 2.88], [6.05, 4.86, 8.36], [9.29, 5.53, 3.45], [6.88, 9.92, 0.53], [8.39, 3.24, 1.62], [6.15, 4.9, 2.39], [2.47, 0.25, 2.41], [0.84, 8.8, 7.32]]}}, "density": {"method": "The volume that VASP's r²SCAN+rVV10 gave after the learned potential's quench.", "known_error": "It was 4% from the measured density (root mean square) in 45 oxide glasses and dense films.", "g_per_cm3": 5.13}, "thermal_conductivity": {"method": "Calculated by the harmonic theory of Allen and Feldman, in r²SCAN+rVV10 without spin, by our plane-wave PAW DFT code. That relaxed the cell's atoms again at its volume, to 0.003 eV/Å, and found its force constants by perturbation theory, at 500 eV and Γ. They were interpolated to 4×4×4 wavevectors, with the long-ranged forces of the Born charges. A mode's diffusivity sums its couplings to the others by the heat flux, and we gave that sum's delta function a Gaussian's standard deviation of 1.1 meV, which is four spacings of the lower half of the modes. The modes have Bose–Einstein statistics, and the structure is frozen at every temperature. Anharmonicity, the long free paths of sound waves, any electrons' heat and a film's interfaces are left out.", "known_error": "It usually reads low, and it failed its check on films. For about 55 bulk oxide glasses at room temperature, it gave a median 0.8 of the measured value, and 0.65 to 1.1 for eight in ten. About a quarter of those were measured as diffusivities, which we multiplied by our own heat capacities. For 19 oxide and nitride films the median was 0.8 too, but that range was 0.5 to 1.6, and it predicted the changes between one laboratory's films no better than assuming none. In–Zn and In–Ga–Zn oxides read 0.45 to 0.75, and no oxide of Hf or Zr could be checked. Other temperatures are nearly unchecked, and the cold values can be much lower still, as Si₃N₄'s was at 100 K.", "at_300_k_w_per_m_k": 1.09, "along_x_y_and_z_at_300_k_w_per_m_k": [1.14, 0.998, 1.13], "by_temperature_w_per_m_k": {"100 K": 0.465, "150 K": 0.706, "200 K": 0.881, "250 K": 1.0, "300 K": 1.09, "400 K": 1.2, "500 K": 1.26, "600 K": 1.3}}, "dielectric_response": {"method": "Perturbation theory in r²SCAN+rVV10 by our DFT code, on a shifted 2×2×2 mesh, with the ions' part from the harmonic modes at Γ. One soft mode can dominate that part in a cell.", "known_error": "These weren't themselves checked against measurements. In 356 oxide cells both constants were a median 2% above those of a method in VASP, whose static constant erred by about 25% against measured oxides. That one was 1.6 to 1.8 times too high for five of nine films with much La or Zr, and only 0.4 to 0.6 of the four highest measured constants, those of Nb₂O₅, SrTa₂O₆, LaLuO₃ and a bismuth borate.", "electronic_dielectric_constant": 5.88, "static_dielectric_constant": 36.5, "mean_born_charges_e": {"Bi": 4.79, "O": -2.76, "Ti": 5.38}}, "run_times": ["r²SCAN+rVV10 relaxation, perturbation theory with a field and Allen–Feldman sums in our DFT code (102 atoms): 612 s on 16 vCPUs (AMD EPYC)."]}